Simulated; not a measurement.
{"formula": "CoRhAs2", "space_group": "P2_1/m", "property": "relaxed structure and formation energy", "method": {"name": "r²SCAN", "program": "dft", "known_error": "On magnetic metals in our tests, it missed measured formation enthalpies by 0.08 eV per atom and volumes by 2% on average. Its competing phases and elements may have used any of our builds. Put on one zero, their energies agreed within 0.13 meV per atom in nine of ten, but about one magnetic run in fifty ended in another state."}, "notes": ["A learned potential took the relaxation's first steps, and DFT finished it. No distortion of lower symmetry was looked for, except any that an order of spins or orbitals brings, so the crystal may be unstable against one.", "The hull is built from a list of measured and predicted phases of these elements, in the same method. Most of those were relaxed by a learned potential and then loosely by DFT, which in a few left the potential's cell as it was.", "In our tests the cohesive energies of 22 transition metals missed by 0.4 eV per atom on average, and a compound carries its elements' errors in proportion.", "The states at the Fermi level are averaged over about 0.1 eV.", "A label such as As1 counts that element's sites, in the structure's order.", "Our list of phases has no other structure of this formula, so none was compared.", "r²SCAN puts the magnetic metals Cr, Fe and Co too low in energy beside many of their compounds, so one that has been made can seem unstable, most of all where that element is among its competing phases. In our tests, the formation energies of CoSb, Co₂P, Zr₂Co, HfCo₂, FeGe, FeSi and Cr₃Si lay about 0.1 to 0.2 eV per atom above measured ones, but those of Pt's alloys with Cr or Fe (CrPt₃, FePt, FePt₃ and Fe₃Pt) lay about as far below.", "r²SCAN can give a metal moments that are too large, or that the real one lacks, and can choose the wrong order."], "structure": {"cell": {"a": 5.424, "b": 3.546, "c": 6.025, "beta": 90.1}, "sites": [["Co", "2e", 0.0002, 0.25, 0.2989], ["Rh", "2e", 0.4975, 0.25, 0.2042], ["As", "2e", 0.1828, 0.25, 0.9119], ["As", "2e", 0.718, 0.25, 0.5824]], "relaxed_in": "r²SCAN", "before_relaxation": {"source": "a calculated one from the Open Quantum Materials Database", "space_group": "P2_1/m", "cell": {"a": 5.499, "b": 3.562, "c": 6.002, "beta": 90.24}, "sites": [["Co", "2e", 0.0023, 0.25, 0.3048], ["Rh", "2e", 0.4993, 0.25, 0.1983], ["As", "2e", 0.1815, 0.25, 0.9086], ["As", "2e", 0.715, 0.25, 0.5836]]}}, "values": {"formation_energy_eV_per_atom": -0.357, "energy_above_hull_meV_per_atom": 69, "cohesive_energy_eV_per_atom": 4.33, "band_gap_eV": 0.0, "states_at_fermi_level_per_eV_per_atom": 0.28, "unenhanced_sommerfeld_coefficient_mJ_per_K2_per_mol_of_atoms": 0.66, "density_g_per_cm3": 8.93, "volume_Å3_per_atom": 14.48, "magnetic_order": "ferromagnetic", "kind_of_order_is_decided_in_this_method": true, "net_moment_μB_per_formula_unit": 0.71, "dimensions_of_bonding": 3, "is_polar": false, "nearest_neighbours_Å": {"Co–As": 2.3, "Rh–As": 2.45}, "neighbours": {"Co": "6 As at 2.30 to 2.53 Å and 2 Rh at 2.76 and 2.78 Å [CoAs₆ octahedron, uneven bonds, angles 71 to 101°]", "Rh": "6 As at 2.45 to 2.58 Å, 2 Co at 2.76 and 2.78 Å and 2 Rh at 3.03 Å [RhAs₆ octahedron, angles 76 to 106°]", "As1": "3 Co (2 at 2.40 and 1 at 2.53 Å), 3 Rh (1 at 2.45 and 2 at 2.58 Å) and 2 As at 2.86 Å", "As2": "3 Co (1 at 2.30 and 2 at 2.45 Å) and 3 Rh (2 at 2.48 and 1 at 2.57 Å)"}, "shortest_distances_of_other_pairs_Å": {"Co–Co": 3.0}, "lowest_mixture_of_other_formulas": [{"formula": "RhAs2", "space_group": "P2_1/c", "share_of_atoms": 0.75, "formation_energy_eV_per_atom": -0.568, "structure_is_from": "the Materials Project"}, {"formula": "Co", "share_of_atoms": 0.25}], "energy_above_that_mixture_meV_per_atom": 69}, "notes_on_the_results": {"notes": ["Through its 6 As, Co shares faces with 2 Rh, edges with 6 Co, and corners with 12 Rh. Through its 6 As, Rh shares faces with 2 Co, edges with 6 Rh, and corners with 12 Co.", "The formation energy is relative to ferromagnetic fcc Co (lower in r²SCAN than its usual form), fcc Rh and black As (not its usual form).", "The relaxed crystal is itself among the listed phases, one from OQMD.", "Its electrons could fill whole bands, but these overlap the next by at least 1.62 eV."]}, "run_times": {"relaxation_and_ground_state": ["The learned potential PET-OMat, first guess at the structure, which DFT may not use (8 atoms): 11 s on 4 vCPUs (AMD EPYC).", "r²SCAN single point, 8 runs (8 atoms): from 11 s (280 k-points, light settings) to 20 s (320 k-points, spin-polarised, light settings) on 4 vCPUs (AMD EPYC), summing to 2.2 min.", "r²SCAN single point, 14 runs (spin-polarised): from 14 s (16 atoms, 144 k-points, light settings) to 38 s (32 atoms, 80 k-points, light settings) on 16 vCPUs, summing to 5.3 min.", "r²SCAN relaxation, 2 runs (spin-polarised): 21 s (8 atoms, 320 k-points, 7 steps) and 45 s (16 atoms, 360 k-points, 6 steps) on 16 vCPUs.", "r²SCAN single point (8 atoms, 280 k-points, spin-polarised, light settings): 12 min on 4 vCPUs (AMD EPYC).", "r²SCAN single point with band energies (8 atoms, 720 k-points, bands at 499 k-points, spin-polarised): 27 s on 16 vCPUs (AMD EPYC).", "Together these used 2.8 vCPU-hours."]}}